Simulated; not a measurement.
{"formula": "V2MnFe", "space_group": "P4/mmm", "property": "magnetic moments under pressure", "method": {"name": "r²SCAN, from cells of slightly less and more volume with the shape and atoms relaxed, at 0 K", "program": "dft", "known_error": "In our tests of r²SCAN on three strongly magnetic metals, the net moment's fall with pressure was within 12% of the measured one in two of them, but three times too small in YFe₂, and in 29 crystals whose d ln m/d ln V was 1 or more, another meta-GGA found no magnetic order in half, and typically differed by a factor of two in the rest."}, "notes": ["r²SCAN can give V, Cr or Mn moments that are too large, or that the real metal lacks, and may then make it far too soft. In one test, on ten metals in which a third or more of the atoms were of those elements and had at least 1 μB, three bulk moduli were 24 to 43% below the measured ones, and the rest within 18%.", "The remaining notes are on the crystal's structure and ground state.", "r²SCAN puts the magnetic metals Cr, Fe and Co too low in energy beside many of their compounds, so one that has been made can seem unstable, most of all where that element is among its competing phases.", "r²SCAN can give a metal moments that are too large, or that the real one lacks, and can choose the wrong order.", "r²SCAN's large moments on V made several metals' volumes over 5% too large in our tests."], "structure": {"cell": {"a": 2.98, "c": 5.973}, "sites": [["V", "2g", 0, 0, 0.2538], ["Mn", "1c", 0.5, 0.5, 0], ["Fe", "1d", 0.5, 0.5, 0.5]], "relaxed_in": "r²SCAN", "starting_structure": "a calculated one from the Alexandria database"}, "values": {"log_moment_slope_with_log_volume": 1.44, "hydrostatic_bulk_modulus_GPa": 113}, "ground_state": {"method": "r²SCAN", "program": "dft", "energy_above_hull_meV_per_atom": 15, "magnetic_order": "ferrimagnetic"}, "notes_on_the_results": {"notes": ["With 2% less and more volume (steps of 0.02 in ln V), and the shape and atoms relaxed, in the same magnetic order, the pressure changes by +2.33 and −2.18 GPa, which is a bulk modulus of 113 GPa. Each 1% of volume changes a by 0.33% and c by 0.34%.", "The integral of the spin density's size, which is 2.58 μB per atom, changes by −2.99% when squeezed and by +2.79% when stretched, so d ln m/d ln V is 1.44. The net moment changes by −0.007 and +0.005 μB per formula unit."]}, "run_times": {"this_property": ["r²SCAN relaxation in a fixed cell, 7 runs (4 atoms, 3,872 k-points, spin-polarised): from 10 s (1 step) to 20 s (3 steps) on 16 vCPUs (AMD EPYC), summing to 1.7 min."]}}